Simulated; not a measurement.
{"formula": "Li2IrO3", "space_group": "C2/m", "property": "relaxed structure and ground state", "method": {"name": "vdW-DF-cx", "program": "VASP 6.6.1", "in_general": "The crystal is relaxed with density functional theory in VASP, a plane-wave PAW code, using vdW-DF-cx, a nonlocal van der Waals functional, with spin. DFT starts from a learned potential's guess (PET-MAD or PET-OMat) where that lies near the starting structure, and from the starting structure too where the guess goes far. A few collinear magnetic orders are tried wherever a moment survives, and the relaxation keeps the starting symmetry unless such an order lowers it. All this is at 0 K, for perfectly ordered crystals, without zero-point energy, spin–orbit coupling or a Hubbard U. VASP gives the energies, forces and stresses, and our own optimiser moves the atoms and the cell, with the stress corrected for the finite cutoff.", "caveats": ["The ground state's runs didn't search the filling of the open d or f shell, so a state of lower energy, perhaps with a gap, may have been missed."]}, "caution": "Some of these results are doubtful; see the notes after them.", "structure": {"cell": {"a": 5.043, "b": 8.921, "c": 5.12, "beta": 109.07}, "sites": [["Li", "2a", 0, 0, 0], ["Li", "2d", 0, 0.5, 0.5], ["Li", "4g", 0, 0.3402, 0], ["Ir", "4h", 0, 0.1688, 0.5], ["O", "4i", 0.2317, 0, 0.7316], ["O", "8j", 0.2491, 0.1703, 0.2601]], "relaxed_in": "vdW-DF-cx", "starting_structure": "a calculated one from the Open Quantum Materials Database", "before_relaxation": {"space_group": "C2/m", "cell": {"a": 5.083, "b": 8.891, "c": 5.096, "beta": 109.39}, "sites": [["Li", "2a", 0, 0, 0], ["Li", "2d", 0, 0.5, 0.5], ["Li", "4g", 0, 0.3411, 0], ["Ir", "4h", 0, 0.1682, 0.5], ["O", "4i", 0.2366, 0, 0.7368], ["O", "8j", 0.2483, 0.1704, 0.2579]]}}, "values": {"volume_Å3_per_atom": 9.07, "density_g_per_cm3": 7.75, "formation_energy_eV_per_atom": -1.464, "band_gap_eV": 0.0, "magnetic_order": "ferromagnetic", "net_spin_moment_μB_per_formula_unit": 0.97, "largest_atomic_spin_moment_μB": 0.5}, "notes_on_the_results": {"notes": ["Relaxed Li₂IrO₃: space group C2/m, 12 atoms in the primitive cell, 9.07 Å³ per atom, 7.75 g/cm³", "Neighbours: Li1 has 6 O (2 at 2.07 and 4 at 2.14 Å) [LiO₆ octahedron, angles 86 to 94°]. Li2 has 6 O (2 at 2.07 and 4 at 2.10 Å) [LiO₆ octahedron]. Li3 has 6 O (2 at 2.12, 2 at 2.13 and 2 at 2.14 Å) [LiO₆ octahedron, angles 86 to 96°]. Ir has 6 O (2 at 2.02, 2 at 2.03 and 2 at 2.04 Å) [IrO₆ octahedron, angles 84 to 93°]. O1 has 2 Ir at 2.03 Å and 4 Li (2 at 2.07 and 2 at 2.13 Å). O2 has 2 Ir at 2.02 and 2.04 Å and 4 Li (1 at 2.10, 1 at 2.12 and 2 at 2.14 Å). The shortest Li–Li distance is 2.85 Å, Ir–Ir 2.91 Å and Li–Ir 2.94 Å.", "Formation energy: −1.464 eV per atom, from bcc Li (space group Im-3m), fcc Ir (space group Fm-3m) and O₂ molecules.", "Magnetism: undecided, since the lowest states are too close to rank with confidence. One has opposed spins and no net moment, and the results here are for another, which is ferromagnetic, with a net moment of 0.97 μB per formula unit (μ₀M = 0.208 T). The moments within atomic spheres, whose radii are about 0.4 of each atom's shortest bond and so grow with it, are Ir 0.50, O1 0.08, O2 0.09 μB.", "No state is clearly lower than this one, of those found from 14 collinear starts. On the structure relaxed from parallel spins, rougher runs with fewer k-points give the states these energies in meV per Ir, by the share of Ir–Ir pairs that are opposed: none at 2.90 Å, none at 3.01 Å and half at 5.12 Å, −1.2; parallel, 0; none at 2.90 Å, all at 3.01 Å and all at 5.12 Å, +6.5; none at 2.90 Å, all at 3.01 Å and half at 5.12 Å, +7.5. With the full k-points, and relaxed only where that promised a gain, the best other state lies 1.5 meV per Ir lower. That is within these runs' error, and here parallel spins are shown. The list leaves out further states, from +19.1 up.", "Band gap (vdW-DF-cx): none, as the valence and conduction bands overlap, by at least 0.24 eV. The density of states at the Fermi level, averaged over about 0.1 eV, is 0.30 per eV per atom. Its spin polarisation is 21%, in favour of the minority spin. It is on the verge of being a half-metal, and isn't counted as one: the majority spin has a gap of 2.14 eV, with the Fermi level within 0.05 eV of its lower edge."]}, "run_times": {"this_calculation": ["VASP, vdW-DF-cx single point, 9 runs (12 atoms): from 34 s (135 k-points, light settings) to 4.3 min (8×8×8 k-mesh, spin-polarised) on 16 vCPUs, summing to 15 min.", "VASP, vdW-DF-cx single point, 13 runs (spin-polarised): from 2.0 min (24 atoms, 80 k-points, light settings) to 13 min (48 atoms, 48 k-points, light settings) on 32 vCPUs, summing to 53 min.", "The learned potential PET-OMat, finite-difference Hessian to precondition DFT's relaxation, 3 runs: from 10 s to 12 s (both of those: 12 atoms) on 4 vCPUs (AMD EPYC), summing to 33 s.", "VASP, vdW-DF-cx relaxation, 2 runs (12 atoms, spin-polarised): 10 min (8×8×8 k-mesh, 3 steps) and 11 min (192 k-points, 4 steps) on 16 vCPUs.", "VASP, vdW-DF-cx relaxation (24 atoms, 90 k-points, spin-polarised, 5 steps): 9.8 min on 32 vCPUs (AMD EPYC).", "VASP, vdW-DF-cx single point with band energies (12 atoms, 8×8×8 k-mesh, bands at 1,481 k-points, spin-polarised): 16 min on 16 vCPUs (AMD EPYC).", "Together these used 47 vCPU-hours."]}}